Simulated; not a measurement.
{"formula": "NiFeSe4", "space_group": "P2_1/c", "property": "lattice thermal conductivity", "of": {"temperature_K": 300}, "method": {"name": "the phonons' Boltzmann equation with three-phonon, four-phonon and isotope scattering but none by spins, and wave-like tunnelling between branches, on forces from r²SCAN", "program": "The DFT code, phono3py 4.13 and FourPhonon 1.3, with our own scripts for the force constants", "known_error": "In our test of r²SCAN near 300 K on 44 crystals that are bonded in three dimensions, it lay typically 13% above single crystals' measured values and 50% above polycrystals', and one in ten was off by a factor of 2. None of those was a metal or a magnet, or held hydrogen."}, "notes": ["The conductivity is a mean over directions, for the perfect lattice as it is at 0 K, whether or not that survives to this temperature.", "The force constants were fitted to the forces in 118 randomly displaced supercells, with Born charges found by perturbation theory with PBEsol+U, on the crystal as relaxed in that, with a U of 3.5 eV on Fe and 6.2 eV on Ni.", "The forces are those of the antiferromagnetic state that was calculated, at 0 K. Heat that the spins carry is left out, and so is their scattering of phonons. That scattering would lower the lattice's part, above all where the spins are disordered. In our test at 300 K, MnF₂, MnO and MnTe, and NiO and Fe₂O₃ with a U, came out at 0.7 to 1.4 times their measured conductivities, but Cr₂O₃ at 3.4 times.", "The strongest bonds set the cubic forces' share, which says little of a loosely held atom.", "The carriers' medians are weighted by the heat that each mode carries, and that of the free path needn't be the product of the other two. These medians follow whichever modes still carry the heat, so more scattering can raise them.", "Branches are counted from the lowest at each wavevector.", "The phonons' mesh has 729 wavevectors, and a listed mode's share of the heat is that of all its equivalent wavevectors together. The modes nearest Γ also stand for the longer waves that the mesh misses, so their shares, and those of the lowest frequencies, depend on the mesh.", "Tunnelling between branches is in the conductivity, and is left out of the shares of the heat and of the medians.", "The grains' walls are taken to scatter every phonon. The values by axis within one grain include tunnelling.", "The crystal is taken as perfectly ordered, and any mixing of its elements on one kind of site, as in a solid solution, would usually lower the conductivity, and greatly if their masses differ widely.", "An element's sites are numbered in the order in which the structure lists them.", "The heat capacity and the diffusivity too are the vibrations' alone.", "Wavevectors q are in the reciprocal axes of the conventional cell.", "The remaining notes are on the crystal's structure and ground state.", "r²SCAN's large moments can open a gap in a chalcogenide or pnictide of Fe, Co or Ni that is really a metal, as FeSe is, though a real gap may also be over twice as wide.", "r²SCAN can choose the wrong magnetic order, or give one to a crystal that really has none."], "values": {"conductivity_W_per_m_K": 11, "conductivity_by_axis_W_per_m_K": {"a": 10, "b": 11, "c": 11}, "isotopically_pure_conductivity_W_per_m_K": 12, "conductivity_in_100_nm_grains_W_per_m_K": 7.8, "conductivity_by_axis_within_one_100_nm_grain_W_per_m_K": {"a": 7.5, "b": 8.0, "c": 7.9}, "frequency_below_which_heat_is_carried_in_100_nm_grains_cm-1": {"50%": 102, "90%": 169}, "percent_of_heat_by_the_lowest_three_branches_in_100_nm_grains": 56, "lattice_thermal_diffusivity_mm2_per_s": 4.9, "isochoric_heat_capacity_MJ_per_m3_K": 2.25, "heat_carriers": {"median_free_path_nm": 30, "median_speed_km_per_s": 2.6, "median_lifetime_ps": 12, "percent_of_heat_capacity_that_carries_half_the_heat": 3.8}, "frequency_below_which_heat_is_carried_cm-1": {"50%": 91, "90%": 161}, "percent_of_heat_by_frequency_cm-1": {"0 to 20": 5, "20 to 40": 9, "40 to 60": 13, "60 to 80": 15, "80 to 100": 16, "100 to 120": 14, "120 to 140": 10, "140 to 160": 7, "160 to 180": 7, "over 180": 4}, "percent_of_heat_by_branch": {"1": 25, "2": 19, "3": 20, "4": 6, "5": 5, "6": 2, "7 to 36": 22}, "modes_that_carry_the_most_heat": [{"branch": 3, "at": "q = (0, 1/9, 1/9)", "equivalent_wavevectors": 4, "frequency_cm-1": 46, "speed_km_per_s": 5.1, "lifetime_ps": 26, "percent_of_heat": 1.1}, {"branch": 3, "at": "q = (1/9, 1/9, 0)", "equivalent_wavevectors": 4, "frequency_cm-1": 45, "speed_km_per_s": 5.0, "lifetime_ps": 25, "percent_of_heat": 1.0}, {"branch": 3, "at": "q = (1/9, 1/9, 1/9)", "equivalent_wavevectors": 4, "frequency_cm-1": 55, "speed_km_per_s": 4.9, "lifetime_ps": 28, "percent_of_heat": 0.9}, {"branch": 1, "at": "q = (0, 1/9, 0)", "equivalent_wavevectors": 2, "frequency_cm-1": 19, "speed_km_per_s": 3.1, "lifetime_ps": 100, "percent_of_heat": 0.9}, {"branch": 1, "at": "q = (0, 1/9, 1/9)", "equivalent_wavevectors": 4, "frequency_cm-1": 28, "speed_km_per_s": 3.1, "lifetime_ps": 56, "percent_of_heat": 0.9}, {"branch": 2, "at": "q = (0, 0, 1/9)", "equivalent_wavevectors": 2, "frequency_cm-1": 20, "speed_km_per_s": 3.1, "lifetime_ps": 94, "percent_of_heat": 0.9}, {"branch": 2, "at": "q = (1/9, 0, 0)", "equivalent_wavevectors": 2, "frequency_cm-1": 19, "speed_km_per_s": 3.0, "lifetime_ps": 91, "percent_of_heat": 0.8}, {"branch": 1, "at": "q = (1/9, 1/9, 0)", "equivalent_wavevectors": 4, "frequency_cm-1": 27, "speed_km_per_s": 3.0, "lifetime_ps": 53, "percent_of_heat": 0.8}], "heat_capacity_weighted_anharmonic_linewidth_percent_of_frequency": 0.4, "cubic_forces_at_classical_thermal_displacements_percent_of_harmonic": 13, "four_phonon_percent_of_heat_carrying_phonons_scattering": 7, "tunnelling_percent_of_conductivity": 2}, "structure": {"cell": {"a": 5.92, "b": 5.901, "c": 5.89, "beta": 90.31}, "sites": [["Ni", "2a", 0, 0, 0], ["Fe", "2d", 0.5, 0, 0.5], ["Se", "4e", 0.1261, 0.1128, 0.3874], ["Se", "4e", 0.391, 0.6248, 0.3744]], "relaxed_in": "r²SCAN", "starting_structure": "a calculated one from the Alexandria database"}, "ground_state": {"method": "r²SCAN", "program": "dft", "energy_above_hull_meV_per_atom": 20, "magnetic_order": "antiferromagnetic"}, "notes_on_the_results": {"notes": ["The conductivity would be 9% higher without four-phonon scattering, and unchanged in the relaxation-time approximation.", "Our own correction for the longest sound waves, which phono3py's mesh samples poorly, gives 7% of the conductivity.", "By the fitted force constants, the lowest optical mode at Γ is 118 cm⁻¹, with 74% of its kinetic energy on Se (49% on Se1 and 25% on Se2) and 20% on Ni; and the lowest mode of the waves that double the cell, at q = (1/2, 0, 0), is 80 cm⁻¹, moving the atoms mostly along c, with 77% of its kinetic energy on Se (71% on Se2) and 23% on Fe. A mode can be low because its atoms are heavy, so these shares needn't show which atom is held most loosely.", "A separate calculation of its harmonic spectrum, by frozen waves, found no imaginary mode at its own wavevectors."]}, "run_times": {"this_property": ["Drawing of randomly displaced supercells: 1 s on 4 vCPUs (Intel Xeon).", "r²SCAN single point, 122 runs (spin-polarised): from 34 s (36 atoms, 3×3×3 k-mesh) to 14 min (60 atoms, 72 k-points) on 16 vCPUs, summing to 5.9 h.", "PBEsol+U single point (12 atoms, 48 k-points, spin-polarised): 39 s on 4 vCPUs (Intel Xeon).", "PBEsol+U single point, 2 runs (12 atoms, spin-polarised): 13 s (200 k-points) and 34 s (256 k-points) on 16 vCPUs.", "PBEsol+U relaxation (12 atoms, 96 k-points, spin-polarised, 6 steps): 39 s on 16 vCPUs (Intel Xeon).", "PBEsol+U single point with band energies, 3 runs (12 atoms, 200 k-points, spin-polarised): from 23 s (bands at 30 k-points) to 38 s (bands at 345 k-points) on 16 vCPUs, summing to 98 s.", "PBEsol+U DFPT permittivity and Born charges with their ground state (12 atoms, 108 k-points, further k-points of its own for the field's response, spin-polarised): 4.1 min on 16 vCPUs (AMD EPYC).", "phono3py and FourPhonon, phonon Boltzmann transport with three-phonon scattering and randomly sampled four-phonon processes, after a fit of force constants to given forces (12 atoms, 729 three-phonon q-points): 8.6 min on 16 vCPUs (AMD EPYC).", "Together these used 99 vCPU-hours."]}}